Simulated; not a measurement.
{"formula": "HgCd3Se4", "space_group": "Pmn2_1", "property": "point defect", "of": {"defect": "Se on Hg's site"}, "method": {"name": "DD-RSH-CAM supercell at one k-point, with the atoms held where r²SCAN+rVV10 left them after a search in PBEsol, and corrected for its size", "program": "VASP 6.6.1, with our DFT code for the band gap and the permittivities, and pydefect 0.10.1 for the correction"}, "notes": ["Charges from +4 to −2 were calculated, in a supercell of 48 atoms whose images lie 10.3 Å apart. There, at one mean-value k-point, away from Γ, VASP relaxed 29 defect structures with PBEsol, and then, with r²SCAN+rVV10, the best at each charge that the defect held. A relaxation stops, often at its first step in the second functional, once it is predicted to gain under 4 meV more in the first or 8 meV in the second, and that gain is counted. One that runs out of steps may have up to 50 meV left. The size correction (after Kumagai and Oba) uses a static permittivity of 11.6 to 12.4 by axis.", "Only the nearest neighbours are listed, so longer bonds may be left out.", "The remaining notes are on the crystal's structure and ground state.", "Without spin–orbit coupling, a narrow gap in r²SCAN+rVV10 of a compound of Sb, Te, Hg or Tl can be too wide as well as too narrow.", "With spin–orbit coupling a gap in r²SCAN+rVV10 is usually too narrow, so it needn't be nearer the real one than the gap without."], "caution": "Some of these results are doubtful; see the notes after them.", "values": {"host_band_gap_eV": 1.56, "stable_charges": [2, 1, 0], "transition_levels": [{"charges": "+2/+1", "above_valence_band_eV": 0.32, "below_conduction_band_eV": 1.25}, {"charges": "+1/0", "above_valence_band_eV": 0.53, "below_conduction_band_eV": 1.03}]}, "structure": {"cell": {"a": 8.643, "b": 7.488, "c": 7.061}, "sites": [["Hg", "2a", 0, 0.1661, 0], ["Cd", "2a", 0, 0.8335, 0.5008], ["Cd", "4b", 0.25, 0.6665, 0.0006], ["Se", "2a", 0, 0.1665, 0.6222], ["Se", "2a", 0, 0.8311, 0.1261], ["Se", "4b", 0.2485, 0.6658, 0.626]], "relaxed_in": "r²SCAN+rVV10", "starting_structure": "a calculated one from the Alexandria database"}, "ground_state": {"method": "r²SCAN+rVV10", "program": "our DFT code", "energy_above_hull_meV_per_atom": 11, "magnetic_order": "none"}, "notes_on_the_results": {"notes": ["VASP then ran DD-RSH-CAM on five of the defect's structures and on the perfect cell, with the atoms held. Those are the states that were stable in r²SCAN or might become so, and the hybrid hasn't tested any other charge. The valence-band top is the perfect cell's highest level, moved by r²SCAN's step from its k-point to the true top, and the gap of 1.6 eV is DD-RSH-CAM's by our DFT code. These values leave out spin–orbit coupling, which narrows the ground state's gap by 0.11 eV. DD-RSH-CAM's share of exact exchange falls from 100% at short range to 14% at long range, which is the inverse of the crystal's electronic permittivity, and is half way between at 0.4 Å.", "As the Fermi level rises through the gap, the defect's charge goes from +2 to +1, then 0. (+2/+1) lies 0.32 eV above the valence-band top and 1.25 eV below the conduction-band bottom. (+1/0) lies 0.53 eV above the valence-band top and 1.03 eV below the conduction-band bottom. No negative state was found to be stable in the gap (though the crossing (0/−1) lies only 0.26 eV inside the conduction band).", "Counting from the valence-band top, the study from r²SCAN+rVV10's energies, in HSE06's gap of 1.1 eV, has (+2/+1) at 0.11 eV; (+1/0) at 0.31 eV. That puts (+2/+1) 1.03 eV and (+1/0) 0.83 eV below HSE06's conduction-band bottom.", "At a charge of +2, it has 4 Se at 2.51 to 2.66 Å, where Hg had 4 Se at 2.66 Å. At a charge of +1, with one unpaired electron and 86% of the atoms' spin on two Se, it has 4 Se at 2.55 to 3.07 Å, where Hg had 4 Se at 2.66 Å, and lies 0.5 Å off the site. At a charge of 0, it has 3 Se at 2.55 to 2.61 Å, where Hg had 4 Se at 2.66 Å (of which 1 Se is now 3.42 Å away), and lies 0.9 Å off the site.", "The charge +1 is stable by only 0.11 eV, which is within this method's error, so it may not be stable at all.", "Another form of this crystal is 1 meV per atom lower, so this one may be unstable to a distortion that this supercell can't hold.", "The remaining notes are on the crystal's structure and ground state.", "The ground state's band edges weren't searched for again with spin–orbit coupling, so its gap with that may be too wide."], "on_the_method": {"known_error": "This sort of defect wasn't checked systematically, but donors' levels deeper than 0.1 eV were 0.4 eV from measured ones on average, and anion vacancies' 0.2 eV."}}, "run_times": {"this_property": ["Our DFT code, r²SCAN DFPT permittivity and Born charges with their ground state (16 atoms, 96 k-points, further k-points of its own for the field's response): 2.7 min on 16 vCPUs (AMD EPYC).", "Our DFT code, RPA@r²SCAN dielectric matrix at one q-point with its ground state (16 atoms, 2 k-points, 1,906 empty bands, 150 eV screening cutoff): 1.9 min on 16 vCPUs (AMD EPYC).", "Our DFT code, DD-RSH-CAM single point (16 atoms, 36 k-points): 2.9 min on 32 vCPUs (AMD EPYC).", "Our DFT code, r²SCAN single point, 2 runs (16 atoms): 14 s (24 k-points) and 29 s (96 k-points) on 4 vCPUs (AMD EPYC).", "Our DFT code, r²SCAN single point with band energies (16 atoms, 54 k-points, bands at 90 k-points): 44 s on 16 vCPUs (AMD EPYC).", "Our DFT code, r²SCAN single point with band energies (16 atoms, 54 k-points, bands at 4 k-points): 20 s on 4 vCPUs (AMD EPYC).", "Our DFT code, HSE06 single point (16 atoms, 36 k-points): 2.6 min on 32 vCPUs (AMD EPYC).", "Our DFT code, r²SCAN single point with band energies (16 atoms, 54 k-points, bands at 4 k-points): 40 s on 4 vCPUs (AMD EPYC).", "Our DFT code, r²SCAN DFPT Γ-point phonons, permittivity and Born charges with their ground state (16 atoms, 96 k-points, further k-points of its own for the field's response): 5.3 min on 16 vCPUs (AMD EPYC).", "pydefect, finite-size charge corrections, 31 runs: 2 to 3 s each on 4 vCPUs (AMD EPYC), summing to 80 s.", "Its runs, timed or not, include those on the perfect crystal, and the semilocal search for the defect's structures."]}}